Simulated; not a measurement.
{"formula": "MnSb3(PO4)4", "space_group": "Pm", "property": "orbital make-up of the electronic states", "method": {"name": "r²SCAN+U (U = 1.7 eV on Mn), with Löwdin's projections of the states", "program": "our DFT code", "known_error": "In our tests on eleven compounds of Cr to Ni, VASP's U, which acts on other orbitals than our DFT code's, gave the d states 1 to 9 points more of the valence edge, in one made the lowest empty state another band's, and moved the d states' centre up by up to 0.4 eV and the anion's p down by up to 0.6 in the five where those were compared, while another choice of orbitals often changes a share by 10 to 60% of itself."}, "notes": ["Our DFT code projects the states on free atoms' orbitals, made orthogonal by Löwdin's method, and our own script averages over energy, so counts and shares are approximate.", "A shell's centre is the mean energy of the middle 80% of its filled states, over all its element's atoms, and its marks are the means around their 10% and 90% points. Its count includes its share of the bonds, so a formally empty shell has one too.", "What a shell has below the lowest energy that is counted, as in the 2s bands of N, O and F, is left out, so its count can be short.", "Energies are from the Fermi level, and states are counted down to −12 eV, or −17 for Sb 5s. A shell may have gaps between its marks, so its centre is a mean and needn't be a level. Weight in a distant band can pull a mark far out, and the centre too.", "The U lowers the filled states of the shell that it acts on and raises the empty ones, so these figures depend on its size.", "Densities of states are of both spins, and are converged to about 5%, except beside narrow peaks and in dips. Those at the Fermi level are averaged over about 0.1 eV, so beside a steep edge they take in its tail.", "The rest of the states lies in shells that aren't named, such as most elements' outer s, or in no orbital, as between the atoms. Most metals' empty p shells aren't projected on, so their neighbours' counts and shares take in part of that weight.", "These states are calculated without spin–orbit coupling, which would split Sb 5p.", "The remaining notes are on the crystal's structure and ground state.", "r²SCAN+U can choose the wrong magnetic order, or give one to a crystal that really has none."], "caution": "The crystal's structure or ground state is in some doubt; see the notes after the results.", "structure": {"cell": {"a": 4.99, "b": 6.553, "c": 9.837, "beta": 96.66}, "sites": [["Mn", "1a", 0.2093, 0, -0.0147], ["Sb", "1a", 0.2293, 0, 0.4391], ["Sb", "1b", 0.7554, 0.5, 0.1106], ["Sb", "1b", 0.83, 0.5, 0.5962], ["P", "1a", 0.7671, 0, 0.1753], ["P", "1a", 0.8493, 0, 0.6865], ["P", "1b", 0.192, 0.5, 0.8948], ["P", "1b", 0.2351, 0.5, 0.3786], ["O", "1a", 0.1235, 0, 0.6253], ["O", "1a", 0.4584, 0, 0.1541], ["O", "1a", 0.8482, 0, 0.3325], ["O", "1a", 0.9189, 0, 0.8411], ["O", "1b", 0.1789, 0.5, 0.7369], ["O", "1b", 0.1381, 0.5, 0.2265], ["O", "1b", 0.5407, 0.5, 0.3957], ["O", "1b", 0.893, 0.5, 0.9278], ["O", "2c", 0.1117, 0.3208, 0.4561], ["O", "2c", 0.3354, 0.306, 0.9538], ["O", "2c", 0.8924, 0.1823, 0.1075], ["O", "2c", 0.6833, 0.1876, 0.6346]], "relaxed_in": "r²SCAN+U (U = 1.7 eV on Mn)", "starting_structure": "a calculated one from the Materials Project"}, "values": {"filled_shells": {"Mn 3d": {"electrons_per_atom": 4.9, "centre_eV": -3.96, "lower_mark_eV": -6.3, "upper_mark_eV": -1.8}, "Sb 5s": {"electrons_per_atom": 1.7, "centre_eV": -6.55, "lower_mark_eV": -11.0, "upper_mark_eV": -0.7}, "Sb 5p": {"electrons_per_atom": 1.4, "centre_eV": -5.37, "lower_mark_eV": -8.5, "upper_mark_eV": -1.6}, "P 3p": {"electrons_per_atom": 1.1, "centre_eV": -6.35, "lower_mark_eV": -8.2, "upper_mark_eV": -3.7}, "O 2p": {"electrons_per_atom": 5.0, "centre_eV": -4.23, "lower_mark_eV": -8.1, "upper_mark_eV": -1.8}}, "states_at_the_fermi_level_per_eV_per_atom": 0.15, "mean_states_per_eV_per_atom_in_ranges_from_the_fermi_level": {"−1.5 to 0 eV": 0.17, "−0.3 to 0 eV": 0.14, "0 to 0.3 eV": 0.12, "0 to 1.5 eV": 0.028}, "shares_at_the_fermi_level_percent": {"O 2p": 50, "Mn 3d": 21, "Sb 5s": 19, "Sb 5p": 3, "P 3p": 1, "the rest": 7}, "states_at_the_fermi_level_per_eV_per_atom_of_its_element": {"Mn 3d": 0.75, "Sb 5s": 0.22, "Sb 5p": 0.03, "P 3p": 0.011, "O 2p": 0.11}}, "ground_state": {"method": "r²SCAN+U", "program": "our DFT code", "energy_above_hull_meV_per_atom": 86, "magnetic_order": "ferromagnetic", "kind_of_order_is_decided_in_this_method": false}, "notes_on_the_results": {"notes": ["Within 1.5 eV of the Fermi level the density of states, per eV and atom and averaged over about 0.1 eV, is highest (0.72) at the lower end of that range. Within 1.5 eV of the Fermi level it is lowest (0.000) at the upper end of that range.", "The remaining notes are on the crystal's structure and ground state.", "The crystal's relaxation moved far from the starting structure.", "The magnetic order is undecided, since the lowest states are too close to rank with confidence.", "The electrons with a U may settle in several states, and this is the lowest that a search found in this cell.", "The ground state's Fermi level lies about 0.3 eV below a gap of about 2.8 eV, with 1 hole between them for every 24 atoms. A functional without exact exchange, or a high symmetry, can spread out a carrier that the real crystal traps.", "The crystal comes out as a metal with its U, which suits insulators: a U favours moments, and an order of charges or orbitals that would open a gap can be missed."]}, "run_times": {"this_property": ["Our DFT code, r²SCAN+U single point with density of states, 2 runs (24 atoms, 910-point k-mesh for the density of states, spin-polarised): 5.1 min (168 k-points) and 10 min (528 k-points) on 16 vCPUs (AMD EPYC)."]}}